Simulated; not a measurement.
{"formula": "Sr2Ca", "space_group": "P-3m1", "property": "relaxed structure and formation energy", "method": {"name": "r²SCAN", "program": "dft", "known_error": "On alloys and other crystals with few anions or none in our tests, it missed measured formation enthalpies by 0.05 eV per atom and volumes by 1.5% on average. Its competing phases and elements may have used any of our builds. Put on one zero, their energies agreed within 0.13 meV per atom in nine of ten, but about one magnetic run in fifty ended in another state."}, "notes": ["A learned potential took the relaxation's first steps, and DFT finished it. No distortion of lower symmetry was looked for, except any that an order of spins or orbitals brings, so the crystal may be unstable against one."], "caution": "Some of these results are doubtful; see the notes after them.", "structure": {"cell": {"a": 4.205, "c": 10.256}, "sites": [["Sr", "2d", "1/3", "2/3", 0.3254], ["Ca", "1a", 0, 0, 0]], "relaxed_in": "r²SCAN", "before_relaxation": {"source": "a calculated one from the Alexandria database", "space_group": "P-3m1", "cell": {"a": 4.153, "c": 10.096}, "sites": [["Sr", "2d", "1/3", "2/3", 0.3258], ["Ca", "1a", 0, 0, 0]]}}, "values": {"formation_energy_eV_per_atom": null, "energy_above_hull_meV_per_atom": null, "cohesive_energy_eV_per_atom": 1.9, "band_gap_eV": 0.0, "states_at_fermi_level_per_eV_per_atom": 0.42, "unenhanced_sommerfeld_coefficient_mJ_per_K2_per_mol_of_atoms": 0.98, "density_g_per_cm3": 2.28, "volume_Å3_per_atom": 52.35, "magnetic_order": "ferrimagnetic", "kind_of_order_is_decided_in_this_method": false, "net_moment_μB_per_formula_unit": 0.03, "dimensions_of_bonding": 3, "is_polar": false, "nearest_neighbours_Å": {"Sr–Ca": 4.13}, "neighbours": {"Sr": "3 Ca at 4.13 Å and 9 Sr (6 at 4.21 and 3 at 4.33 Å) [cuboctahedron]", "Ca": "6 Sr at 4.13 Å and 6 Ca at 4.21 Å [cuboctahedron]"}, "lowest_mixture_of_other_formulas": null, "energy_above_that_mixture_meV_per_atom": null}, "notes_on_the_results": {"notes": ["The hull is built from a list of measured and predicted phases of these elements, in the same method. Most of those were relaxed by a learned potential and then loosely by DFT, which in a few left the potential's cell as it was. Unlike the crystal, the competing phases and elements weren't searched for opposed orders of spins that no one atom holds, which could lower some of them.", "The states at the Fermi level are averaged over about 0.1 eV. Its bands overlap so little that this average may be what gives it most of them, so they and the Sommerfeld coefficient are only rough.", "Another order lies about as low in the rougher runs, and the net moment is small, so the kind of order isn't decided.", "The formation energy is relative to fcc Sr (ferromagnetic in r²SCAN, unlike the real metal; the moments lower that metal by about 8 meV per Sr atom) and fcc Ca. The magnetic state that is counted for Sr may not be the lowest in this method, and a lower one would raise the formation energy.", "Another structure of this formula, one from our own calculations in space group P-3m1 too, lies 1 meV per atom below the crystal, which counts as a tie, and its volume is about 2% smaller.", "Each spin is spread over several atoms or lies between them. The spin density's absolute value adds up to 1.63 μB per formula unit, and the moments within atomic spheres, without their signs, to 0.03. The state that counts as parallel spins has a net moment of 0.37 μB per formula unit, though part of that state's own spin density is opposed, so that its absolute value adds up to 1.22. DFT often gives a metal weak moments that the real one lacks, so this one's may not be real.", "Any gap is under 0.05 eV, as the valence and conduction bands touch or nearly do."]}, "run_times": {"relaxation_and_ground_state": ["The learned potential PET-MAD, first guess at the structure, which DFT may not use (3 atoms): 9 s on 4 vCPUs (Intel Xeon).", "r²SCAN single point, 7 runs: from 11 s (3 atoms, 400 k-points, light settings) to 44 s (3 atoms, 400 k-points, spin-polarised, light settings) on 4 vCPUs, summing to 3.0 min.", "r²SCAN single point, 2 runs (6 atoms, 200 k-points, spin-polarised, light settings): 12 to 17 s each on 16 vCPUs (AMD EPYC).", "r²SCAN relaxation (3 atoms, 243 k-points, spin-polarised, 5 steps): 39 s on 4 vCPUs (Intel Xeon).", "r²SCAN relaxation, 2 runs (3 atoms, 1,701 k-points): 10 s (4 steps) and 30 s (spin-polarised, 3 steps) on 16 vCPUs (AMD EPYC).", "r²SCAN single point, 14 runs (spin-polarised): from 7 s (3 atoms, 144 k-points, light settings) to 2.8 min (3 atoms, 1,701 k-points) on 4 vCPUs (Intel Xeon), summing to 14 min.", "r²SCAN relaxation (3 atoms, 1,701 k-points, spin-polarised, 4 steps): 14 min on 4 vCPUs (Intel Xeon).", "r²SCAN single point with band energies, 2 runs (3 atoms, 1,701 k-points, spin-polarised): 4.8 min (bands at 64 k-points) and 10 min (bands at 192 k-points) on 4 vCPUs (Intel Xeon).", "Together these used 3.4 vCPU-hours."]}}